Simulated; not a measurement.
{"material": "amorphous Al₀.₇Ta₀.₃O₁.₈ on SiGe₃", "family": "amorphous insulators on silicon, germanium and other cubic channels", "design": {"channel": "SiGe3", "host": "Al", "guest": "Ta", "share": 0.3, "nitrogen": 0}, "what": "one cell of amorphous Al₀.₇Ta₀.₃O₁.₈", "formula": "Al28Ta12O72", "method": "Quenched from the melt with the learned potential PET-MAD, which also gave the vibrations, and relaxed with its cell in r²SCAN (our DFT code). The gap with vibrations is from one snapshot, so its difference from the gap at rest is noisy. A gap is at Γ. It passes over one filled level for every 20 anions, and up to as many empty ones that are spread over fewer than ten atoms. The number of empty levels that are passed over is 2 in r²SCAN, 2 in HSE06, and in dielectric-dependent PBE0 2 at rest and 0 in the snapshot. So those four gaps may not all end on the same level. With no empty level passed over in each, and the same filled ones, the gaps would be 4.27, 5.47, 6.88 and 6.61 eV. Our DFT code is version 0.2.0, and VASP is version 6.6.1, in our patched build r10. PET-MAD gives forces in two ways, as the gradient of its energy and by a quicker direct prediction, which needn't agree with it. This cell was quenched with the gradient, and the glasses in the method's own check against measurements with the direct forces. The optical permittivity is from r²SCAN in VASP.", "check_against_measurements": {"summary": "This method failed its check, against internal photoemission from one group on 12 channels and photoemission from seven groups on silicon. Between channels, a change in the insulator's conduction edge over the channel's valence edge was 0.68 eV off (root mean square), where 0.5 was allowed and predicting no change gives 0.70. A change of insulator was 0.69 eV off for electrons, against 0.64, and 0.87 for holes, against 0.92. Without silica, both were about twice as far off as predicting no change. Against internal photoemission, the conduction edges of insulators other than silica lay 0.5 eV too low on silicon, on average, and 0.5 eV too high on germanium. Barriers for holes were 0.7 eV too high on average, and Al₂O₃'s and HfO₂'s on silicon 0.9 to 2.3 eV too high. Nine of the alloy channels weren't compared, SiGe among them. The channel's gap, which the barrier for electrons subtracts, is unchecked, as are the density, the permittivity and the bonds.", "properties": {}}, "caveats": ["By our own rule, a cell is partly crystallised if its cations' strongest Bragg peak is over half a perfect crystal's. Glassy ones have 0.15 to 0.4 of it, and some lie between.", "The hybrid's gaps of these glasses can miss those of real films by about 2 eV either way. Silica's is 9.9 eV against a measured 8.9 (Afanas'ev and Stesmans, 2000)."], "quench_ps": 13.8, "partly_crystallised": false, "density_g_cm3": 4.902, "optical_permittivity_zz": 3.187, "gap_ev": {"r2scan": 4.478, "hse06": 5.632, "dielectric_dependent_pbe0": 7.032, "dielectric_dependent_pbe0_with_vibrations": 6.614}, "cations": {"Al": {"anions_around": 4.464, "median_bond_angstrom": 1.802}, "Ta": {"anions_around": 5.833, "median_bond_angstrom": 1.947}}, "largest_force_left_ev_angstrom": 0.046, "structure_from_learned_potential": {"lattice_angstrom": [[11.181, 0.0, 0.0], [0.0, 11.181, 0.0], [0.0, 0.0, 11.181]], "sites_fractional": [["Al", 0.4433, 0.9538, 0.7055], ["O", 0.8939, 0.0895, 0.1012], ["Ta", 0.649, 0.5525, 0.0254], ["O", 0.061, 0.9968, 0.3596], ["Ta", 0.6603, 0.4745, 0.4558], ["Al", 0.4316, 0.5123, 0.1875], ["Al", 0.4096, 0.499, 0.9319], ["O", 0.4871, 0.6021, 0.6808], ["O", 0.6699, 0.2783, 0.7067], ["O", 0.0434, 0.8993, 0.1379], ["O", 0.8457, 0.869, 0.0256], ["Al", 0.6801, 0.981, 0.7741], ["Ta", 0.1426, 0.9799, 0.6536], ["O", 0.7208, 0.6782, 0.7715], ["O", 0.8855, 0.2492, 0.6648], ["O", 0.1098, 0.3631, 0.5634], ["O", 0.4381, 0.9984, 0.5541], ["Ta", 0.7979, 0.3518, 0.8029], ["O", 0.403, 0.2567, 0.6579], ["Al", 0.7994, 0.2423, 0.3029], ["O", 0.3057, 0.2018, 0.8875], ["O", 0.1907, 0.7231, 0.1888], ["Al", 0.197, 0.6512, 0.0463], ["Al", 0.8343, 0.6075, 0.6905], ["O", 0.1374, 0.0214, 0.9417], ["O", 0.9069, 0.7073, 0.5781], ["O", 0.521, 0.0739, 0.7709], ["O", 0.9954, 0.7846, 0.3219], ["O", 0.1858, 0.0634, 0.1838], ["O", 0.1059, 0.6, 0.4409], ["Al", 0.1733, 0.2546, 0.4626], ["Ta", 0.4601, 0.2185, 0.8398], ["O", 0.2317, 0.9548, 0.5242], ["O", 0.8105, 0.8859, 0.7742], ["O", 0.0743, 0.2126, 0.0312], ["Al", 0.2521, 0.9191, 0.915], ["Al", 0.9629, 0.6769, 0.4297], ["O", 0.6769, 0.2252, 0.2059], ["Ta", 0.6029, 0.7531, 0.2816], ["O", 0.9336, 0.6564, 0.1259], ["O", 0.9058, 0.3158, 0.2093], ["O", 0.5184, 0.8351, 0.4005], ["Al", 0.2836, 0.1719, 0.2598], ["Al", 0.0617, 0.0503, 0.0799], ["O", 0.7561, 0.3376, 0.4215], ["O", 0.8957, 0.4758, 0.754], ["Al", 0.2111, 0.4003, 0.2249], ["Al", 0.4357, 0.1609, 0.5317], ["Al", 0.5672, 0.693, 0.7796], ["Ta", 0.4203, 0.4512, 0.6642], ["O", 0.3163, 0.1895, 0.4295], ["Al", 0.1439, 0.4723, 0.8268], ["O", 0.557, 0.6143, 0.1716], ["O", 0.7662, 0.4802, 0.1276], ["Ta", 0.9193, 0.5107, 0.1998], ["Al", 0.1479, 0.5182, 0.5691], ["Al", 0.372, 0.898, 0.4349], ["O", 0.0865, 0.4798, 0.176], ["Al", 0.767, 0.0072, 0.0375], ["O", 0.1136, 0.5797, 0.7088], ["O", 0.0955, 0.3256, 0.8103], ["O", 0.4432, 0.1338, 0.2203], ["O", 0.8408, 0.1334, 0.4192], ["O", 0.7174, 0.0558, 0.9024], ["O", 0.7238, 0.6911, 0.996], ["O", 0.8837, 0.5584, 0.3549], ["O", 0.5269, 0.2131, 0.9952], ["O", 0.5239, 0.4033, 0.2766], ["O", 0.514, 0.6199, 0.9134], ["O", 0.1548, 0.2814, 0.3119], ["O", 0.4853, 0.388, 0.8254], ["O", 0.3002, 0.4836, 0.8151], ["O", 0.9348, 0.7088, 0.8123], ["O", 0.6242, 0.9935, 0.117], ["Al", 0.2167, 0.648, 0.3296], ["O", 0.6312, 0.6216, 0.3852], ["O", 0.3234, 0.5548, 0.0594], ["Ta", 0.7288, 0.1909, 0.5686], ["Ta", 0.1565, 0.8974, 0.2721], ["O", 0.478, 0.8126, 0.1749], ["O", 0.2595, 0.783, 0.3936], ["O", 0.6963, 0.4518, 0.8935], ["O", 0.9725, 0.9557, 0.5884], ["O", 0.7569, 0.8069, 0.249], ["O", 0.1133, 0.1255, 0.7427], ["O", 0.8616, 0.2858, 0.9379], ["O", 0.3335, 0.9596, 0.2904], ["O", 0.3021, 0.5207, 0.29], ["O", 0.09, 0.8319, 0.7242], ["O", 0.1043, 0.5756, 0.938], ["Al", 0.9066, 0.807, 0.1709], ["Al", 0.0438, 0.256, 0.6687], ["O", 0.7194, 0.0426, 0.631], ["O", 0.5838, 0.1863, 0.4889], ["O", 0.2995, 0.4936, 0.5615], ["O", 0.553, 0.8522, 0.7562], ["Al", 0.0937, 0.6985, 0.8241], ["O", 0.5031, 0.431, 0.0557], ["Al", 0.8119, 0.7743, 0.8933], ["Al", 0.9686, 0.0558, 0.4655], ["Ta", 0.4626, 0.9728, 0.1411], ["Al", 0.9276, 0.8312, 0.6832], ["O", 0.745, 0.5251, 0.5833], ["O", 0.2018, 0.7698, 0.9309], ["O", 0.077, 0.1502, 0.5336], ["O", 0.3269, 0.3076, 0.1695], ["Al", 0.1476, 0.1844, 0.8913], ["O", 0.3787, 0.9584, 0.9997], ["O", 0.293, 0.9447, 0.7596], ["Ta", 0.5254, 0.2766, 0.16], ["Al", 0.926, 0.2414, 0.0706], ["O", 0.5271, 0.4183, 0.5327]]}, "structure_after_r2scan": {"lattice_angstrom": [[11.039, -0.111, 0.094], [-0.111, 11.442, -0.097], [0.094, -0.097, 10.942]], "sites_fractional": [["Al", 0.4479, 0.9546, 0.7028], ["O", 0.8998, 0.09, 0.1062], ["Ta", 0.6433, 0.5561, 0.026], ["O", 0.0506, 0.9908, 0.3601], ["Ta", 0.6793, 0.4793, 0.4606], ["Al", 0.4271, 0.5051, 0.1887], ["Al", 0.406, 0.4966, 0.9273], ["O", 0.4852, 0.6046, 0.6742], ["O", 0.6641, 0.2712, 0.7196], ["O", 0.0458, 0.8965, 0.1359], ["O", 0.8444, 0.8709, 0.0301], ["Al", 0.6852, 0.9843, 0.775], ["Ta", 0.1425, 0.9791, 0.659], ["O", 0.7188, 0.6779, 0.7771], ["O", 0.8835, 0.2555, 0.6672], ["O", 0.1096, 0.3638, 0.5629], ["O", 0.4367, 0.0, 0.5495], ["Ta", 0.8016, 0.3537, 0.8089], ["O", 0.4031, 0.2562, 0.6506], ["Al", 0.7984, 0.2408, 0.3048], ["O", 0.3169, 0.2019, 0.8838], ["O", 0.1919, 0.723, 0.1869], ["Al", 0.1993, 0.651, 0.0425], ["Al", 0.8421, 0.6072, 0.7059], ["O", 0.1411, 0.0199, 0.9379], ["O", 0.9057, 0.7061, 0.5817], ["O", 0.5273, 0.0721, 0.7693], ["O", 0.9958, 0.7794, 0.3235], ["O", 0.1876, 0.0609, 0.1882], ["O", 0.1016, 0.596, 0.4374], ["Al", 0.1682, 0.2563, 0.4572], ["Ta", 0.4728, 0.2243, 0.8267], ["O", 0.2266, 0.9625, 0.5202], ["O", 0.8078, 0.883, 0.7763], ["O", 0.0821, 0.2089, 0.0333], ["Al", 0.254, 0.9165, 0.9153], ["Al", 0.9603, 0.6733, 0.4314], ["O", 0.6751, 0.2264, 0.207], ["Ta", 0.6023, 0.7483, 0.288], ["O", 0.9278, 0.6551, 0.1296], ["O", 0.9038, 0.3177, 0.2107], ["O", 0.5105, 0.822, 0.4104], ["Al", 0.2791, 0.1814, 0.2499], ["Al", 0.065, 0.0482, 0.0811], ["O", 0.7596, 0.3346, 0.4277], ["O", 0.906, 0.4774, 0.7675], ["Al", 0.2045, 0.4025, 0.2172], ["Al", 0.4298, 0.1583, 0.5241], ["Al", 0.5639, 0.6954, 0.7771], ["Ta", 0.4216, 0.4544, 0.6568], ["O", 0.3109, 0.1897, 0.4217], ["Al", 0.1361, 0.4734, 0.8231], ["O", 0.5494, 0.6119, 0.1799], ["O", 0.7581, 0.48, 0.1296], ["Ta", 0.9126, 0.5103, 0.1979], ["Al", 0.149, 0.5155, 0.5629], ["Al", 0.3685, 0.8938, 0.4366], ["O", 0.0801, 0.4779, 0.1682], ["Al", 0.7706, 0.0086, 0.0421], ["O", 0.1143, 0.5816, 0.7038], ["O", 0.098, 0.3245, 0.8125], ["O", 0.4365, 0.1375, 0.209], ["O", 0.8372, 0.133, 0.4186], ["O", 0.7279, 0.0583, 0.9044], ["O", 0.7186, 0.6956, 0.0067], ["O", 0.8739, 0.5541, 0.3607], ["O", 0.5429, 0.2266, 0.9829], ["O", 0.519, 0.4003, 0.2738], ["O", 0.5107, 0.6195, 0.9124], ["O", 0.15, 0.2842, 0.305], ["O", 0.4849, 0.3945, 0.8171], ["O", 0.2958, 0.4825, 0.8087], ["O", 0.9332, 0.7095, 0.8176], ["O", 0.628, 0.0027, 0.1245], ["Al", 0.2144, 0.6494, 0.3274], ["O", 0.6378, 0.6211, 0.3944], ["O", 0.3179, 0.55, 0.0573], ["Ta", 0.7259, 0.192, 0.5708], ["Ta", 0.1537, 0.8956, 0.2751], ["O", 0.4941, 0.8146, 0.171], ["O", 0.2508, 0.783, 0.3989], ["O", 0.6978, 0.4567, 0.8935], ["O", 0.9715, 0.9571, 0.5939], ["O", 0.7572, 0.8081, 0.2584], ["O", 0.1166, 0.1283, 0.7397], ["O", 0.8633, 0.2906, 0.9454], ["O", 0.339, 0.9495, 0.288], ["O", 0.2949, 0.5207, 0.2891], ["O", 0.0893, 0.8307, 0.7241], ["O", 0.1012, 0.579, 0.9357], ["Al", 0.905, 0.8048, 0.1736], ["Al", 0.0445, 0.2555, 0.6689], ["O", 0.7267, 0.045, 0.6294], ["O", 0.5825, 0.1818, 0.4872], ["O", 0.3021, 0.4918, 0.5496], ["O", 0.5519, 0.8518, 0.7541], ["Al", 0.0947, 0.6983, 0.8219], ["O", 0.5003, 0.4339, 0.0517], ["Al", 0.8063, 0.7757, 0.8981], ["Al", 0.9619, 0.0552, 0.4694], ["Ta", 0.4644, 0.9708, 0.1442], ["Al", 0.9266, 0.8307, 0.6833], ["O", 0.7574, 0.5173, 0.599], ["O", 0.206, 0.7686, 0.9278], ["O", 0.0684, 0.1564, 0.529], ["O", 0.3238, 0.3129, 0.1607], ["Al", 0.1572, 0.1861, 0.8896], ["O", 0.3823, 0.9538, 0.9997], ["O", 0.2951, 0.9428, 0.7572], ["Ta", 0.5266, 0.2778, 0.1545], ["Al", 0.9323, 0.2395, 0.0734], ["O", 0.5412, 0.4176, 0.5328]]}, "run_times": ["r²SCAN and HSE06 on the channel's crystal in our DFT code (8 atoms): 227 s on 16 vCPUs (AMD EPYC).", "melt and quench of the insulator on the channel with PET-MAD, 10 runs (244 atoms): 523 to 1,383 s each on 16 vCPUs (Intel Xeon).", "r²SCAN relaxation of the stack in our DFT code, 10 runs (244 atoms): 176 to 555 s each on 16 vCPUs (AMD EPYC, Intel Xeon).", "melt, quench and vibrations of the glass with PET-MAD, on its energy's gradient, 6 runs (112 atoms): 3,404 to 3,529 s each on 4 vCPUs (AMD EPYC).", "r²SCAN relaxation of the glass in our DFT code, 6 runs (112 atoms): 133 to 341 s each on 16 vCPUs (AMD EPYC, Intel Xeon).", "levels of the glass in our DFT code, once with HSE06 and twice with dielectric-dependent PBE0, 6 runs (112 atoms): 190 to 817 s each on 16 vCPUs (AMD EPYC, Intel Xeon)."]}